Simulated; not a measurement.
{"formula": "RbSbBrF3", "space_group": "P-1", "property": "point defect", "of": {"defect": "Sn on Sb's site"}, "method": {"name": "r²SCAN supercell at one k-point, searched from several starting structures in PBEsol, relaxed in VASP, given its energies by single points in our DFT code, corrected for its size, and set against HSE06's band edges", "program": "VASP 6.6.1 for the supercells' structures, with our DFT code for their energies, our DFT code for the band edges and the permittivity, and pydefect 0.10.1 for the correction", "known_error": "Twenty donors' levels were 0.15 eV from measured ones on average, but the seven deeper than 0.1 eV were 0.4 off and the worst 1.4; formation energies were 0.5 eV off for Schottky and Frenkel pairs, nearly all in halides, and a like calculation of neutral oxygen vacancies was 0.8 eV off. All those tests but the oxygen vacancies' had VASP's energies for the supercells, and not our DFT code's. The cells weren't relaxed again in our DFT code, which would usually change the energies only slightly. A capture's relaxation and emission peak are more sensitive to that."}, "notes": ["Charges from +1 to −1 were calculated, in a supercell of 48 atoms whose images lie 9.8 Å apart. There, at one mean-value k-point, away from Γ, VASP relaxed nine defect structures with PBEsol, and then, with r²SCAN, the best at each charge that the defect held. A relaxation stops, often at its first step in the second functional, once it is predicted to gain under 4 meV more in the first or 8 meV in the second, and that gain is counted. One that runs out of steps may have up to 50 meV left. The size correction (after Kumagai and Oba) uses a static permittivity of 5.6 to 10.1 by axis.", "The remaining notes are on the crystal's structure and ground state.", "The gap of a halide in r²SCAN is typically 25 to 35% too narrow, by our tests."], "caution": "Some of these results are doubtful; see the notes after them.", "values": {"host_band_gap_eV": 4.77, "stable_charges": [1, -1], "further_charges_may_be_stable": true, "transition_levels": [{"charges": "+1/-1", "above_valence_band_eV": 1.69, "below_conduction_band_eV": 3.09}], "formation_energy_with_fermi_level_at_valence_band_top_eV": {"+1": -0.47, "0": 1.23, "-1": 2.9}, "formation_energy_with_fermi_level_in_mid_gap_eV": 0.52, "growth_for_these_energies": {"favours_the_defect": "most", "chemical_potentials_from_elements_at_0_K_eV": {"Sn": -0.76, "Sb": 0.0}, "in_equilibrium_with": ["Br₂ gas at 1000 K and 1 bar", "elemental Sb", "solid Rb₂SnF₆ from the Materials Project"]}, "capture_of_a_carrier": {"charge_before": 0, "captures": "electron", "zero_phonon_line_eV": 3.1, "relaxation_energy_eV": 1.49, "mean_phonon_energy_meV": 33, "huang_rhys_factor": null, "classical_barrier_to_nonradiative_capture_eV": null, "emission_peak_if_radiative_eV": 1.61, "emission_width_at_300_K_eV": 0.7}}, "structure": {"cell": {"a": 4.494, "b": 7.7, "c": 8.97, "alpha": 110.45, "beta": 100.04, "gamma": 104.07}, "sites": [["Rb", "2i", 0.0148, 0.189, 0.3504], ["Sb", "2i", 0.314, 0.6608, 0.2078], ["Br", "2i", 0.437, 0.2675, 0.0714], ["F", "2i", 0.2209, 0.2584, 0.6988], ["F", "2i", 0.305, 0.6232, 0.415], ["F", "2i", 0.3962, 0.9446, 0.3189]], "relaxed_in": "r²SCAN", "starting_structure": "a measured one from the Crystallography Open Database"}, "ground_state": {"method": "r²SCAN", "program": "our DFT code", "energy_above_hull_meV_per_atom": 0, "magnetic_order": "none"}, "notes_on_the_results": {"notes": ["Aligned by the mean electrostatic potential, HSE06's valence-band top lies 0.40 eV below r²SCAN's, and its conduction-band bottom 0.19 eV above r²SCAN's, whose gap is 4.18 eV with the supercell's settings. These values leave out spin–orbit coupling, which narrows the ground state's gap by 0.08 eV. Unless it is said below, a deep level stays put while those edges move, so its depth changes by that edge's shift.", "The formation energies and levels are from single points in our DFT code with r²SCAN, at the same k-point, on the structures that VASP relaxed: the perfect cell's and the defect's at charges of +1, 0 and −1. The elements' energies are our DFT code's too, as the chemical potentials are. The structures, the spins, the orbitals that decide which states count and the relaxation that follows a capture are VASP's. So are r²SCAN's own gap and band edges above, and the energy by which the perfect crystal traps a carrier, which therefore compares only roughly with the energies here.", "The level (+1/−1) takes more than one electron at once, but there the charge 0 lies 0.01 eV higher, so near that a negative U isn't shown.", "At a charge of −1, it has 3 F at 2.06 to 2.16 Å, where Sb had 3 F at 1.97 Å. At a charge of +1, it has 4 F at 1.96 to 2.18 Å and 2 Br at 2.56 Å, where Sb had 3 F at 1.97 Å, and lies 0.3 Å off the site, and one F atom has moved 1.0 Å towards the defect's site.", "At a charge of 0 the defect can capture an electron from the conduction-band bottom, which frees 3.10 eV. The atoms then move, by 6.7 amu^½ Å in mass-weighted distance, and give 1.49 eV to phonons, so the emission peaks at 1.61 eV. Of that relaxation, 0.45 eV is the correction for the cell's size, mostly for the ions' polarisation beyond it. The motion and its forces are only those within the cell. By the forces that set off that motion, the phonons' mean energy is 33 meV. That makes the band 0.53 eV wide at half its height in the cold, and 0.70 eV at 300 K. The classical barrier to capture and the Huang–Rhys factor are too sensitive to the small forces that were left on the initial structure to be given. Any error in HSE06's gap passes into these energies. This capture is at the level (0/−1), 1.68 eV above the valence-band top and 3.10 eV below the conduction-band bottom. That isn't among the levels above, since the state at a charge of 0 misses being stable by 0.01 eV where it comes nearest. In that state, with one unpaired electron and 45% of the atoms' spin on one Sn, it has 3 F at 2.00 to 2.03 Å and 2 Br at 2.83 Å, where Sb had 3 F at 1.97 Å. Stiff modes rule the phonons' mean energy, so a Huang–Rhys factor made from it would be a lower bound. The electron is taken from its band's edge, though by this method it first traps itself in this crystal, by 1.51 eV, which would lower the zero-phonon line by as much. In our tests in GaN, this method's emission peaks were 0.15 to 0.9 eV too low.", "At a charge of +1 at least one starting structure didn't settle, or rearranged the whole cell, and is left out.", "Br₂ and F₂ are taken as no richer than at 1000 K and 1 bar, and all else is at 0 K. With the Fermi level less than 0.47 eV above the valence-band top, or less than 1.87 eV below the conduction-band bottom, its energy is below zero, so it would form until it had pushed the Fermi level back.", "Only the nearest neighbours are listed, so longer bonds may be left out. HSE06 often makes so wide a gap too narrow, by a few tenths of an eV or, in the widest, by over 2 eV, so levels may lie further from one edge or both than is given, and one just inside the true gap may be missed. The edges' error also passes into the formation energies of charged states, and of those with a shallow or localised carrier."]}, "run_times": {"this_property": ["Our DFT code, r²SCAN single point (12 atoms, 45 k-points): 10 s on 4 vCPUs (Intel Xeon).", "Our DFT code, r²SCAN single point (12 atoms, 168 k-points): 9 s on 16 vCPUs (AMD EPYC).", "Our DFT code, HSE06 single point with band energies (12 atoms, 24 k-points, bands at 5 k-points): 96 s on 16 vCPUs (AMD EPYC).", "Our DFT code, r²SCAN single point with band energies (12 atoms, 84 k-points, bands at 4 k-points): 15 s on 4 vCPUs (Intel Xeon).", "Our DFT code, r²SCAN DFPT Γ-point phonons, permittivity and Born charges with their ground state (12 atoms, 45 k-points, further k-points of its own for the field's response): 31 s on 16 vCPUs (AMD EPYC).", "pydefect, finite-size charge corrections, 10 runs: 2 to 3 s each on 4 vCPUs (AMD EPYC), summing to 22 s.", "Our DFT code, r²SCAN single point, 4 runs (48 atoms, 1 k-point): from 22 s to 61 s (spin-polarised) on 4 vCPUs (Intel Xeon), summing to 2.2 min.", "Its runs, timed or not, include those on the perfect crystal, and any on an element, but not those behind its hull of competing phases."]}}